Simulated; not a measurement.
{"formula": "Pt2Te", "space_group": "P6_3/mmc", "property": "Raman spectrum", "method": {"name": "harmonic modes at Γ, from force constants by perturbation theory in r²SCAN", "program": "The DFT code, with our own scripts for the modes and their symmetries", "known_error": "In our tests on 8 metals, half of 23 measured Raman lines were met within 2.1%, but three were 13 to 15% off."}, "notes": ["Only a few kinds of bond are examined in naming a mode's motion, so it may also stretch others.", "The lines' areas aren't calculated.", "The k-points can move a metal's low modes far: in our tests a denser mesh raised one by half in one metal, and made a large imaginary one real in another.", "The values leave out spin–orbit coupling."], "caution": "Some of these results are doubtful; see the notes after them.", "structure": {"cell": {"a": 3.91, "c": 8.866}, "sites": [["Pt", "4f", "1/3", "2/3", 0.0841], ["Te", "2b", 0, 0, 0.25]], "relaxed_in": "r²SCAN", "starting_structure": "a calculated one from the Alexandria database"}, "values": {"lines_allowed_by_symmetry": 4, "strongest_line_cm-1": null, "strongest_line_percent_of_area": null, "strongest_line_efficiency_1e-9_per_cm_per_sr": null, "total_efficiency_1e-9_per_cm_per_sr": null, "lines": [{"frequency_cm-1": 100, "symmetry": "E2g", "kinetic_energy_and_motion": "Te 51%, Pt 49%"}, {"frequency_cm-1": 133, "symmetry": "E1g", "kinetic_energy_and_motion": "Pt 100%"}, {"frequency_cm-1": 146, "symmetry": "A1g", "kinetic_energy_and_motion": "Pt 100%"}, {"frequency_cm-1": 165, "symmetry": "E2g", "kinetic_energy_and_motion": "Pt 51%, Te 49%; stretches Pt–Te"}], "optical_modes_by_where_symmetry_allows_them": {"Raman": "A1g + E1g + 2E2g", "infrared": "A2u + E1u", "neither Raman nor infrared": "2B1g + B2u + E2u"}}, "ground_state": {"method": "r²SCAN", "program": "dft", "energy_above_hull_meV_per_atom": 65, "magnetic_order": "none"}, "notes_on_the_results": {"notes": ["In r²SCAN the crystal has no gap, so any laser would be in resonance.", "A separate calculation of its harmonic spectrum, by frozen waves, found no imaginary mode at its own wavevectors."]}, "run_times": {"this_property": ["r²SCAN DFPT Γ-point phonons with their ground state (6 atoms, 1,014 k-points): 4.8 min on 16 vCPUs (Intel Xeon)."]}}